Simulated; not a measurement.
{"formula": "Ag2GaCl6", "space_group": "C2/c", "property": "band gap", "method": {"name": "HSE06, without phonons or spin–orbit coupling", "program": "dft", "known_error": "In our tests HSE06 closed several narrow gaps, of up to 0.3 eV, and an optical one of 0.75 eV. A zero can also be false where the real crystal has a lower symmetry."}, "notes": ["The calculation keeps the crystal's symmetry, so it could miss a gap that needs orbitals or charges to order, or atoms to pair."], "caution": "The crystal's structure or ground state is in some doubt; see the notes after the results.", "structure": {"cell": {"a": 11.342, "b": 16.487, "c": 5.092, "beta": 115.86}, "sites": [["Ag", "8f", 0.1332, 0.095, 0.1193], ["Ga", "4e", 0, 0.664, 0.25], ["Cl", "8f", 0.1175, 0.0873, 0.6056], ["Cl", "8f", 0.1261, 0.2651, 0.1259], ["Cl", "8f", 0.1202, 0.4204, 0.6272]], "relaxed_in": "r²SCAN+rVV10", "starting_structure": "a calculated one from the Alexandria database"}, "values": {"band_gap_eV": 0.0}, "ground_state": {"method": "r²SCAN+rVV10", "program": "dft", "energy_above_hull_meV_per_atom": 0, "band_gap_eV": 0.0, "magnetic_order": "none"}, "notes_on_the_results": {"notes": ["The remaining notes are on the crystal's structure and ground state.", "The crystal's strongest bonds, judged by their lengths, formed layers before its relaxation, and now form a three-dimensional network.", "By the formula's charges, there are holes on its Ag or its anions, which r²SCAN+rVV10 may spread too far. So the real crystal may have moments or a gap, as most other salts with such holes do in our calculations."]}, "run_times": {"this_property": ["HSE06 single point with band energies (18 atoms, 45 k-points, bands at 8 k-points): 41 s on 32 vCPUs (Intel Xeon).", "HSE06 single point (18 atoms, 45 k-points): 28 s on 32 vCPUs (Intel Xeon).", "Together these used 37 vCPU-minutes."]}}